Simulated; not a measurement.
{"formula": "Ac2CoSi3", "space_group": "Fmmm", "property": "Bader charges", "method": {"name": "r²SCAN, with Bader's analysis of the density", "program": "our DFT code", "known_error": "In our tests on over 100 crystals, our DFT code's and VASP's mean charges of an element differed by 0.01 e in the median, and by about 0.3 e at most, in perchlorates, where our DFT code's match a calculation with all the electrons."}, "notes": ["A Bader charge is not an oxidation state: in a salt it's usually smaller, and in an alloy it also counts how the atoms share the space.", "Our own script averages the atoms' charges, and gives any maximum of the density on a bond between two like atoms of a non-metal or metalloid to those atoms.", "Electrons between the atoms, as in an electride, count as an atom's unless the density has a maximum there.", "The values leave out spin–orbit coupling.", "The remaining notes are on the crystal's structure and ground state.", "r²SCAN puts the magnetic metals Cr, Fe and Co too low in energy beside many of their compounds, so one that has been made can seem unstable, most of all where that element is among its competing phases."], "caution": "The crystal's structure or ground state is in some doubt; see the notes after the results.", "values": {"mean_charges_e": {"Ac": 1.61, "Co": -0.64, "Si": -0.86}, "mean_basin_volumes_Å3": {"Ac": 25.6, "Co": 18.7, "Si": 22.9}}, "structure": {"cell": {"a": 8.328, "b": 9.271, "c": 14.371}, "sites": [["Ac", "8f", 0.25, 0.25, 0.25], ["Ac", "8h", 0, 0.2495, 0], ["Co", "8i", 0, 0, 0.1633], ["Si", "8i", 0, 0, 0.3268], ["Si", "16n", 0.2431, 0, 0.0857]], "relaxed_in": "r²SCAN", "starting_structure": "a calculated one from the Open Quantum Materials Database"}, "ground_state": {"method": "r²SCAN", "program": "our DFT code", "energy_above_hull_meV_per_atom": 9, "magnetic_order": "antiferromagnetic"}, "notes_on_the_results": {"notes": ["The remaining notes are on the crystal's structure and ground state.", "The crystal lies 9 meV per atom above another structure of this formula, one built by analogy in space group P6/mmm.", "Only some starts reach its moments, and DFT often gives such a metal moments that the real one lacks, so this one's may not be real.", "In its magnetic order, a distortion strains the crystal by up to 0.2% and shifts atoms by up to 0.04 Å, which is averaged out in the structure that is given."]}, "run_times": {"this_property": ["Our DFT code, r²SCAN single point with Bader charges (24 atoms, 180 k-points, spin-polarised): 7.3 min on 16 vCPUs (Intel Xeon)."]}}